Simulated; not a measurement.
{"formula": "SbSBr", "space_group": "Pnma", "property": "the band gap as a Kohn–Sham gap plus an explicit derivative discontinuity", "method": {"name": "the GLLB-SC potential, starting from the crystal as relaxed in r²SCAN+rVV10", "program": "GPAW 26.7.0", "run_in": "GLLB-SC", "in_general": "Kuisma and colleagues' potential (2010) models exact exchange, and jumps when an electron is added. It runs self-consistently on the ground state's structure, in any antiferromagnetic order, without spin–orbit coupling. Against measured gaps (Tran and Blaha's list, 2017), at measured cells, ours err by 0.35 eV without bias for 29 common s–p semiconductors. They average 0.8 eV too high for 19 wide-gap insulators, and 0.9 too low for four copper(I) compounds. GPAW gives the levels and the discontinuity, and our own scripts find the band edges. Any check in JDFTx uses pseudopotentials from an atomic solver of our own, since it can't read GPAW's files."}, "values": {"band_gap_in_GLLB-SC_in_eV": 2.86, "excess_of_the_least_direct_gap_over_the_band_gap_in_GLLB-SC_in_eV": 0.18}, "structure": {"cell": {"a": 8.332, "b": 3.948, "c": 9.774}, "sites": [["Sb", "4c", 0.1199, 0.25, 0.1331], ["S", "4c", 0.339, 0.25, 0.4531], ["Br", "4c", 0.0129, 0.25, 0.6762]], "relaxed_in": "r²SCAN+rVV10", "starting_structure": "a measured one from the Crystallography Open Database"}, "notes_on_the_results": {"notes": ["Band gap in GLLB-SC, by GPAW, on the structure that r²SCAN+rVV10 gave: 2.86 eV, indirect, from a point near k = (0, 0.22, 0) to a point near k = (0.25, 0, 0.33). The least direct gap is 3.04 eV, at a point near k = (0.19, 0, 0.33). Here k is in the reciprocal axes of the conventional cell.", "The Kohn–Sham levels lie 2.02 eV apart, and the derivative discontinuity raises the empty ones by 0.84 eV.", "Band gap in r²SCAN+rVV10 itself, by our DFT code in the ground state: 1.96 eV, indirect, from a point near k = (0, 0.22, 0) to a point near k = (0.25, 0, 0.33)."]}, "run_times": {"this_calculation": ["GPAW, GLLB-SC ground state and band-edge search (12 atoms, 36 k-points): 3.6 min on 16 vCPUs (AMD EPYC)."]}}